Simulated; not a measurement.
{"series": "Capture at the levels of Mg_Si–F_i in α-quartz SiO₂", "what_changes": "the charge", "about": "These values are gathered from the members' own records, and the series may have further members that aren't given here. A pair of members is compared in the methods that have both. The methods disagree on it if two put it in opposite orders, each by more than any stated margin, and it's otherwise too close to tell if one is within that margin. Signs are counted likewise. A percentage is null where the mean size is within the margin. Agreement between methods doesn't show that they're right.", "quantities": [{"quantity": "the level above the valence band, in eV", "methods_and_checks": ["DFT, in supercells of 120 to 224 sites, with the screened hybrid HSE06, r²SCAN with 1/ε∞ of exact exchange (DD-r²SCAN), the middle-range hybrid HISS and plain r²SCAN. Each has its own band edges and its own curves, along the line between the two charges' minima. A small v is a vacancy. HSE06's levels passed their lab check, missing 55 measured ones, mostly in Si, Ge and GaN, by 0.13 eV on average (10% of the gap), while HISS's and r²SCAN's failed it. HSE06's differences within a host missed by 0.14 eV, nearly their own mean size, its only three in oxides were about 0.4 eV too shallow, and no gate oxide or silicon nitride was checked."], "members": [{"member": "(+2/+1)", "note": "Its own record has further notes. In Mg_Si–F_i(+2), Mg has left its site. In Mg_Si–F_i(+1), Mg has left its site. It's outside the gap in r²SCAN. The search for starts, in HSE06 or r²SCAN, met a state well under its own lowest Mg_Si–F_i(+2), at this charge or another, in which the host had rearranged further or another defect had formed. That state wasn't taken as a start. The search for starts, in HSE06 or r²SCAN, met a state well under its own lowest Mg_Si–F_i(+1), at this charge or another, in which the host had rearranged further or another defect had formed. That state wasn't taken as a start.", "HSE06": 0.5, "DD-r²SCAN": 2.24, "HISS": 1.12, "r²SCAN": -0.25}, {"member": "(+1/0)", "note": "Its own record has further notes. In Mg_Si–F_i(+1), Mg has left its site. The search for starts, in HSE06 or r²SCAN, met a state well under its own lowest Mg_Si–F_i(+1), at this charge or another, in which the host had rearranged further or another defect had formed. That state wasn't taken as a start. The search for starts, in HSE06 or r²SCAN, met a state well under its own lowest Mg_Si–F_i(0), at this charge or another, in which the host had rearranged further or another defect had formed. That state wasn't taken as a start.", "HSE06": 1.36, "r²SCAN": 0.12}], "agreement": {"margin": 0.03, "all methods": {"on_each_pair's_order": {"disagree": 0}}, "r²SCAN against HSE06": {"on_each_pair's_order": {"disagree": 0}, "mean_difference": -0.995, "mean_absolute_difference_as_percent_of_the_mean_size": 107.0, "mean_absolute_difference_in_changes_between_members_as_percent_of_their_mean_size": 57.0}}}, {"quantity": "the mean of the two charges' relaxation energies, in eV", "methods_and_checks": ["DFT, in supercells of 120 to 224 sites, with the screened hybrid HSE06, r²SCAN with 1/ε∞ of exact exchange (DD-r²SCAN), the middle-range hybrid HISS and plain r²SCAN. Each has its own band edges and its own curves, along the line between the two charges' minima. A small v is a vacancy. These missed their lab check: 20 in HSE06, mostly in GaN, were too large by 0.17 eV on average (53% of their mean), as an offset and not a factor, though changes within a host were good to 28%."], "members": [{"member": "(+2/+1)", "note": "Its own record has further notes. In Mg_Si–F_i(+2), Mg has left its site. In Mg_Si–F_i(+1), Mg has left its site. HSE06's and r²SCAN's rest on an extended curve.", "HSE06": 1.5, "DD-r²SCAN": 1.72, "HISS": 1.68, "r²SCAN": 1.23}, {"member": "(+1/0)", "note": "Its own record has further notes. In Mg_Si–F_i(+1), Mg has left its site. In r²SCAN the relaxation energy of Mg_Si–F_i(+1) is from a calculated point that the curves leave out, where the carrier has partly spread.", "HSE06": 3.73}]}, {"quantity": "the classical barrier to capturing a hole, in eV, where the level is in the gap and the curves give one under 2.5", "methods_and_checks": ["DFT, in supercells of 120 to 224 sites, with the screened hybrid HSE06, r²SCAN with 1/ε∞ of exact exchange (DD-r²SCAN), the middle-range hybrid HISS and plain r²SCAN. Each has its own band edges and its own curves, along the line between the two charges' minima. A small v is a vacancy. These missed their lab check: half of 16 in HSE06 were 0.12 to 2.3 eV where the measured activation energy is under 0.09, so a high one doesn't show that the real capture is slow."], "members": [{"member": "(+2/+1)", "note": "Its own record has further notes. In Mg_Si–F_i(+2), Mg has left its site. In Mg_Si–F_i(+1), Mg has left its site. DD-r²SCAN's rests on an extended curve.", "DD-r²SCAN": 0.07, "HISS": 0.04}, {"member": "(+1/0)", "note": "Its own record has further notes. In Mg_Si–F_i(+1), Mg has left its site. r²SCAN's rests on an extended curve."}]}]}